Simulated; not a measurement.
{"formula": "Na2Mg2NiH6", "space_group": "Pnma", "property": "band gap", "method": {"name": "HSE06, without phonons or spin–orbit coupling, but for the values that name the coupling", "program": "dft", "known_error": "In our tests on eight compounds of Cr, Fe, Co or Ni without moments, HSE06's gap was always wider than the measured one, by 0.5 to 2.3 eV, about as much as it lay above plain r²SCAN's."}, "notes": ["HSE06's band edges were sought on its k-mesh, at points where the ground state's bands lie at or near their edges, and where its own levels pointed to a narrower gap. So a place that symmetry doesn't fix is usually taken from those bands, and is only rough.", "Coordinates of k are in the reciprocal axes of the conventional cell."], "structure": {"cell": {"a": 11.311, "b": 8.36, "c": 5.345}, "sites": [["Na", "4c", 0.1063, 0.25, 0.0447], ["Na", "4c", 0.3287, 0.25, 0.5648], ["Mg", "8d", 0.1272, 0.5077, 0.5635], ["Ni", "4c", 0.4998, 0.25, 0.9443], ["H", "4c", 0.132, 0.25, 0.4731], ["H", "4c", 0.4088, 0.25, 0.1653], ["H", "8d", 0.0217, 0.6035, 0.2664], ["H", "8d", 0.2234, 0.4843, 0.8711]], "relaxed_in": "r²SCAN", "starting_structure": "a measured one from the Crystallography Open Database"}, "values": {"band_gap_eV": 2.6, "gap_type": "direct", "valence_top_at": "near k = (0, 0, 0.1)", "conduction_bottom_at": "near k = (0, 0, 0.1)", "least_direct_gap_eV": 2.6, "band_gap_with_spin_orbit_eV": 2.6}, "ground_state": {"method": "r²SCAN", "program": "dft", "energy_above_hull_meV_per_atom": 0, "band_gap_eV": 1.96, "magnetic_order": "none"}, "notes_on_the_results": {"notes": ["The valence bands are as high at Γ, to within 0.01 eV.", "Spin–orbit coupling doesn't change the gap in r²SCAN on this structure, and so is taken not to change HSE06's."]}, "run_times": {"this_property": ["HSE06 single point with band energies (44 atoms, 30 k-points, bands at 6 k-points): 54 s on 32 vCPUs (AMD EPYC).", "r²SCAN+SOC single point with band energies (44 atoms, 24 k-points, with a search for the band edges over many further k-points): 20 s on 16 vCPUs (AMD EPYC).", "Together these used 34 vCPU-minutes.", "Of these, the runs added for a study of the band edges with spin–orbit coupling (methods run: r²SCAN+SOC) used 5.3 vCPU-minutes.", "A calculation may also rest on runs that weren't added for it."]}}